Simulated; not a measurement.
{"formula": "Cs3GeSe3", "space_group": "C2/m", "property": "relaxed structure and formation energy", "method": {"name": "r²SCAN+rVV10", "program": "dft"}, "notes": ["A learned potential took the relaxation's first steps, and DFT finished it. No distortion of lower symmetry was looked for, except any that an order of spins or orbitals brings, so the crystal may be unstable against one.", "The hull is built from a list of measured and predicted phases of these elements, in the same method. Most of those were relaxed by a learned potential and then loosely by DFT, which in a few left the potential's cell as it was.", "A label such as Cs1 counts that element's sites, in the structure's order.", "The formation energy is relative to bcc Cs, diamond Ge and trigonal Se.", "The gap in r²SCAN+rVV10 is typically 20 to 30% too narrow, by our tests."], "values": {"formation_energy_eV_per_atom": -1.207, "energy_above_hull_meV_per_atom": 0, "cohesive_energy_eV_per_atom": 3.28, "band_gap_eV": 2.01, "gap_is_direct": false, "least_direct_gap_eV": 2.13, "density_g_per_cm3": 4.41, "volume_Å3_per_atom": 38.11, "magnetic_order": "none", "dimensions_of_bonding": 3, "is_polar": false, "nearest_neighbours_Å": {"Ge–Se": 2.38, "Cs–Se": 3.54}, "neighbours": {"Cs1": "6 Se (2 at 3.54, 2 at 3.65 and 2 at 3.82 Å)", "Cs2": "6 Se (2 at 3.55, 2 at 3.59 and 2 at 3.74 Å)", "Cs3": "6 Se (1 at 3.65, 1 at 3.69 and 4 at 3.70 Å)", "Ge": "3 Se at 2.38 Å and 1 Ge at 2.54 Å [GeSe₃, with angles of 109°]", "Se1": "1 Ge at 2.38 Å and 6 Cs (3 at 3.65, 1 at 3.69 and 2 at 3.74 Å)", "Se2": "1 Ge at 2.38 Å and 6 Cs at 3.54 to 3.82 Å"}, "lowest_mixture_of_other_formulas": [{"formula": "Cs4GeSe4", "space_group": "P-43n", "share_of_atoms": 0.964, "formation_energy_eV_per_atom": -1.231, "structure_is_by_analogy": true}, {"formula": "Ge", "share_of_atoms": 0.036}], "energy_above_that_mixture_meV_per_atom": -20}, "measured": ["Measured on Cs3GeSe3 (C2/c): volume 37.58 Å³/atom (293 K, diffraction)."], "structure": {"cell": {"a": 9.63, "b": 13.804, "c": 8.866, "beta": 115.12}, "sites": [["Cs", "4e", 0.25, 0.25, 0], ["Cs", "4h", 0, 0.1678, 0.5], ["Cs", "4i", 0.2759, 0, 0.3178], ["Ge", "4i", 0.3902, 0, 0.855], ["Se", "4i", 0.1475, 0, 0.8662], ["Se", "8j", 0.0916, 0.3597, 0.2907]], "relaxed_in": "r²SCAN+rVV10", "before_relaxation": {"source": "a guess, made by putting other elements into another crystal's structure, and relaxing or resizing it with learned potentials", "space_group": "C2/m", "cell": {"a": 9.751, "b": 13.94, "c": 9.014, "beta": 115.96}, "sites": [["Cs", "4e", 0.25, 0.25, 0], ["Cs", "4h", 0, 0.1692, 0.5], ["Cs", "4i", 0.2769, 0, 0.3179], ["Ge", "4i", 0.3901, 0, 0.8552], ["Se", "4i", 0.1498, 0, 0.8652], ["Se", "8j", 0.0928, 0.3611, 0.2892]]}}, "notes_on_the_results": {"notes": ["Another structure of this formula, one from the Materials Project in space group C2/c, is level with the crystal, and has nearly the same volume.", "The relaxed crystal is itself among the listed phases, one built by analogy with a form of K₃GeSe₃.", "No moments survive from a start with parallel spins.", "The band gap is indirect, from a point near k = (0.22, 1, −0.02) to a point near k = (0.36, 0, 0.32). At their nearest, the two edges' k-points lie 0.29 Å⁻¹ apart. The least direct gap lies at a point near k = (0.49, 0, 0.23). Here k is in the reciprocal axes of the conventional cell."], "on_the_method": {"known_error": "On compounds with a large volume per atom in our tests, it missed measured formation enthalpies by 0.06 eV per atom and volumes by 1.7% on average. Its competing phases and elements may have used any of our builds. Put on one zero, their energies agreed within 0.13 meV per atom in nine of ten, but about one magnetic run in fifty ended in another state."}}, "run_times": {"relaxation_and_ground_state": ["The learned potential PET-MAD, first guess at the structure, which DFT may not use (14 atoms): 13 s on 4 vCPUs (AMD EPYC).", "r²SCAN+rVV10 single point (14 atoms, 3×3×3 k-mesh, spin-polarised): 9 s on 16 vCPUs (Intel Xeon).", "r²SCAN+rVV10 relaxation, 2 runs (14 atoms): 26 s (3×3×3 k-mesh, 7 steps) and 40 s (84 k-points, 2 steps) on 16 vCPUs (Intel Xeon).", "r²SCAN+rVV10 single point with band energies, 3 runs (14 atoms, 3×3×3 k-mesh): from 14 s (bands at 30 k-points) to 26 s (bands at 53 k-points) on 16 vCPUs (Intel Xeon), summing to 61 s.", "Together these used 37 vCPU-minutes."]}}